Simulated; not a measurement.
{"formula": "Mg30CrVO32", "space_group": "P4/mmm", "property": "magnetic ground state among collinear orders", "method": {"name": "r²SCAN+U (U = 1 eV on Cr and 1 eV on V)", "program": "dft", "known_error": "On oxides and halides with a U in our tests, it told rightly whether a magnet has a net moment or is an antiferromagnet in 158 of 184, missed measured ordered moments by 0.3 μB on average, and gave an order to 10 of 11 that really have none. Its competing phases and elements may have used any of our builds. Put on one zero, their energies agreed within 0.13 meV per atom in nine of ten, but about one magnetic run in fifty ended in another state."}, "notes": ["The moments are spins alone, and a site's is that within a sphere whose radius is about 0.4 of its atom's shortest bond.", "A label such as O1 counts that element's sites, in the structure's order.", "In our tests on oxides, the gap in r²SCAN with a U missed measured ones by 0.5 eV on average, and was about as often too wide as too narrow."], "caution": "Some of these results are doubtful; see the notes after them.", "structure": {"cell": {"a": 8.408, "c": 8.485}, "sites": [["Mg", "1a", 0, 0, 0], ["Mg", "1c", 0.5, 0.5, 0], ["Mg", "2e", 0, 0.5, 0.5], ["Mg", "2f", 0, 0.5, 0], ["Mg", "4j", 0.2501, 0.2501, 0], ["Mg", "4k", 0.25, 0.25, 0.5], ["Mg", "8s", 0.2492, 0, 0.2479], ["Mg", "8t", 0.2493, 0.5, 0.2494], ["Cr", "1b", 0, 0, 0.5], ["V", "1d", 0.5, 0.5, 0.5], ["O", "2g", 0, 0, 0.2344], ["O", "2h", 0.5, 0.5, 0.246], ["O", "4i", 0, 0.5, 0.2504], ["O", "4l", 0.2528, 0, 0], ["O", "4m", 0.2496, 0, 0.5], ["O", "4n", 0.2501, 0.5, 0], ["O", "4o", 0.2452, 0.5, 0.5], ["O", "8r", 0.2501, 0.2501, 0.2506]], "relaxed_in": "r²SCAN+U (U = 1 eV on Cr and 1 eV on V)", "starting_structure": "a calculated one from the Materials Project"}, "values": {"magnetic_order": "ferrimagnetic", "kind_of_order_is_decided_in_this_method": false, "net_moment_μB_per_formula_unit": 1.0, "magnetisation_T": 0.019, "site_moments_μB": {"Cr": 3.17, "V": -2.23, "O1": 0.05}, "list_of_orders": [{"order": "spins opposed in all of the Cr–V pairs at 5.95 Å and all of the Cr–Cr pairs at 8.48 Å", "energy_meV_per_magnetic_atom": -1.6}, {"order": "the ground state's order (spins opposed in all of the Cr–V pairs at 5.95 Å and none of the Cr–Cr pairs at 8.48 Å)", "energy_meV_per_magnetic_atom": -1.5}, {"order": "spins opposed in half of the Cr–V pairs at 5.95 Å and all of the Cr–Cr pairs at 8.48 Å", "energy_meV_per_magnetic_atom": -0.8}, {"order": "parallel spins", "energy_meV_per_magnetic_atom": 0}]}, "ground_state": {"method": "r²SCAN+U", "program": "dft", "energy_above_hull_meV_per_atom": 22}, "notes_on_the_results": {"notes": ["By their coarse meshes of k-points, the list's energies can be several meV off.", "The lowest calculated mixture of competing phases rests on the fitted energy of Cr, with which that metal's compounds are usually off by 0.1 eV for each of its atoms, and seldom by over 0.3. Alloys and other metal-rich compounds of Cr are left out in r²SCAN+U, and one of them might lower the mixture.", "The magnetic order is undecided, since the lowest states are too close to rank with confidence. One of them has opposed spins and no net moment, and the values are for another. Spins are opposed in all of the Cr–V pairs at 5.95 Å and in none of the Cr–Cr pairs at 8.41 Å.", "This is the lowest state found from six collinear starts. The list's distances and energies, per Cr or V atom, are from rougher runs with fewer k-points, on the structure relaxed from parallel spins. With the full k-points, and relaxed only where that promised a gain, this state lies 1.5 meV per Cr or V atom below parallel spins. Relaxing this order promised next to no gain, so its structure is the one to which the parallel start relaxed. In the rougher runs, an opposed order at −0.8 meV per Cr or V atom has a gap in r²SCAN+U that is 0.06 eV wider than parallel spins'. The list leaves out further states, from −0.8 up.", "The electrons with a U may settle in several states, and this is the lowest that a search found in this cell."]}}